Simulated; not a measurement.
{"formula": "Sr3In3Sn", "space_group": "C2/m", "property": "orbital make-up of the electronic states", "method": {"name": "r²SCAN, with Löwdin's projections of the states", "program": "our DFT code", "known_error": "In our tests on 61 crystals, our DFT code and VASP agreed within 0.05 eV on a centre and 1 point on a share nine times in ten, but another choice of orbitals often changes a share by 10 to 60% of itself, and typically moves a centre by 0.1 eV, or by 0.3 for an early metal's d and 0.7 for a metal's p."}, "notes": ["Our DFT code projects the states on free atoms' orbitals, made orthogonal by Löwdin's method, and our own script averages over energy, so counts and shares are approximate.", "A shell's centre is the mean energy of the middle 80% of its filled states, over all its element's atoms, and its marks are the means around their 10% and 90% points. Its count includes its share of the bonds, so a formally empty shell has one too.", "Energies are from the Fermi level, and states are counted down to −17 eV. A shell may have gaps between its marks, so its centre is a mean and needn't be a level. Weight in a distant band can pull a mark far out, and the centre too.", "Densities of states are of both spins, and are converged to about 5%, except beside narrow peaks and in dips. Those at the Fermi level are averaged over about 0.1 eV, so beside a steep edge they take in its tail.", "The rest of the states lies in shells that aren't named, such as most elements' outer s, or in no orbital, as between the atoms. Most metals' empty p shells aren't projected on, so their neighbours' counts and shares take in part of that weight.", "The empty d shell of Sr is projected on for the shares, and not for the counts.", "The d shell of Sr is wide enough to take in part of the neighbours' states, so its weight at the Fermi level can be too high.", "These states are calculated without spin–orbit coupling, which would split In 5p and Sn 5p."], "structure": {"cell": {"a": 12.165, "b": 4.952, "c": 16.513, "beta": 108.88}, "sites": [["Sr", "4i", 0.0212, 0, 0.3776], ["Sr", "4i", 0.1077, 0, 0.9254], ["Sr", "4i", 0.2358, 0, 0.2262], ["In", "4i", 0.3623, 0, 0.4664], ["In", "4i", 0.3939, 0, 0.9231], ["In", "4i", 0.4772, 0, 0.7724], ["Sn", "4i", 0.2681, 0, 0.6151]], "relaxed_in": "r²SCAN", "starting_structure": "a calculated one from the Alexandria database"}, "values": {"filled_shells": {"In 5s": {"electrons_per_atom": 1.4, "centre_eV": -5.33, "lower_mark_eV": -7.5, "upper_mark_eV": -2.3}, "In 5p": {"electrons_per_atom": 2.7, "centre_eV": -1.76, "lower_mark_eV": -5.5, "upper_mark_eV": -0.3}, "Sn 5s": {"electrons_per_atom": 1.4, "centre_eV": -7.68, "lower_mark_eV": -9.3, "upper_mark_eV": -3.7}, "Sn 5p": {"electrons_per_atom": 3.1, "centre_eV": -2.73, "lower_mark_eV": -6.0, "upper_mark_eV": -1.0}}, "states_at_the_fermi_level_per_eV_per_atom": 0.42, "mean_states_per_eV_per_atom_in_ranges_from_the_fermi_level": {"−1.5 to 0 eV": 0.55, "−0.3 to 0 eV": 0.56, "0 to 0.3 eV": 0.54, "0 to 1.5 eV": 0.6}, "shares_at_the_fermi_level_percent": {"In 5p": 46, "Sr 4d": 39, "Sn 5p": 6, "In 5s": 3, "Sn 5s": 1, "the rest": 5}, "states_at_the_fermi_level_per_eV_per_atom_of_its_element": {"Sr 4d": 0.38, "In 5s": 0.034, "In 5p": 0.45, "Sn 5s": 0.033, "Sn 5p": 0.17}}, "ground_state": {"method": "r²SCAN", "program": "our DFT code", "energy_above_hull_meV_per_atom": 99, "magnetic_order": "none"}, "notes_on_the_results": {"notes": ["Within 1.5 eV of the Fermi level the density of states, per eV and atom and averaged over about 0.1 eV, is highest (0.75) at −0.75 eV. Within 1.5 eV of the Fermi level it is lowest (0.34) at −1.25 eV."]}, "run_times": {"this_property": ["Our DFT code, r²SCAN single point with density of states, 2 runs (14 atoms, 8×8×8 k-mesh, 15×15×15 k-mesh for the density of states): 4.9 to 5.1 min each on 16 vCPUs (AMD EPYC).", "Of these, the runs added for the analysis of the shells (methods run: r²SCAN) used 82 vCPU-minutes.", "Of these, the runs added for the analysis of the Fermi level (methods run: r²SCAN) used 78 vCPU-minutes.", "A calculation may also rest on runs that weren't added for it."]}}